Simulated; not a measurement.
{"material": "amorphous Al₆₇Ta₃₃ oxide", "family": "amorphous high-κ oxides", "design": {"base": "Al", "second": "Ta", "second_percent": 33, "third": null, "third_percent": 0, "fourth": null, "fourth_percent": 0, "nitrogen": 0}, "nominal_atomic_percent": {"Al": 23.67, "O": 64.66, "Ta": 11.66}, "method": "One cell of this glass, which learned potentials quenched from the melt and DFT then relaxed. One cell's values scatter about the glass's. Springs kept the hot anions from pairing. So fast a quench leaves more disorder than a real glass has, and the composition may really crystallise or unmix. VASP then calculated the cells in r²SCAN+rVV10 at one k-point, without spin. A cell counts as relaxed if no force is over 0.15 eV/Å. A learned potential proposes how the ions follow a strain or a field, and directions in which it slides are pinned. That can leave one cell's modulus a fifth too high. The moduli are Voigt's averages, an upper bound. Neighbours are counted within 1.32 times the cation's usual distance to its three nearest anions, and their means are over the cations. The mean bond length averages each kind of bond's median. The formation energy is from the elements' crystals and molecules, whose runs had their own cutoff and k-meshes, with no correction. The electrons' responses are plain r²SCAN's. The spectrum is of independent electrons on a finer mesh, with the empty bands raised by HSE06's shift. Tauc's line is fitted where α is 30,000 to 200,000 per cm, and no gap is given where it ends well below the cells' lowest transitions. The index is at 633 nm, from ε∞ in a finite field, with that spectrum's dispersion.", "check_against_measurements": {"summary": "Against measurements on dense films and bulk glasses of oxides and oxynitrides, this method's mean error, and its root-mean-square error in a change, were: density 1% low and 5% (45 cases); Young's modulus 18% low and 21% (29 cases); index 1% high and 3% (34 cases); dielectric constant κ 3% low and 37% (76 cases); Tauc gap 13% low and 23% (31 cases, and 1 with no value). Over amorphous materials of all sorts, they were 1% high and 2% for 50 bond lengths, and 1% high and 13% for 53 coordination numbers. No formation energy or thermal conductivity was compared.", "properties": {"density": {"bar": "met", "least_change_taken_as_resolved": "12%"}, "Young's modulus": {"bar": "missed, with an error in a change of 21% (23% among films), against a bar of 11% and 64% for predicting no change", "least_change_taken_as_resolved": "26%"}, "refractive index": {"bar": "missed, with an error in a change of 4.1% among films, against a bar of 3.5% and 19% for predicting no change", "least_change_taken_as_resolved": "7%"}, "dielectric constant κ": {"bar": "missed, with an error in a change of 37% (45% among films), against a bar of 15% and 90% for predicting no change", "least_change_taken_as_resolved": "57%"}, "Tauc gap": {"bar": "missed, with an error in a change of 23%, against a bar of 9% and 39% for predicting no change", "least_change_taken_as_resolved": "26%"}, "mean bond length": {"bar": "missed, with an error in a change of 2.7% among films, against a bar of 2% and 22% for predicting no change", "least_change_taken_as_resolved": "4%"}, "mean coordination number": {"bar": "missed, with an error in a change of 13% (15% among films), against a bar of 10% and 69% for predicting no change", "least_change_taken_as_resolved": "17%"}}}, "atoms_in_the_cell": {"Al": 23, "O": 62, "Ta": 11}, "density_g_per_cm3": 5.301, "youngs_modulus_gpa": 149.837, "mean_coordination": 5.206, "mean_bond_length_angstrom": 1.896, "formation_energy_ev_per_atom": -3.165, "bulk_modulus_gpa": 115.979, "shear_modulus_gpa": 58.317, "failures": [], "structure_from_the_learned_potential": {"cubic_cell_side_angstrom": 10.431, "positions_angstrom": {"Al": [[1.912, 7.097, 9.674], [5.421, 1.354, 9.931], [8.665, 1.462, 5.116], [5.288, 0.465, 4.119], [1.18, 8.367, 3.338], [6.619, 8.4, 7.212], [7.751, 0.474, 0.536], [5.175, 8.778, 10.111], [9.651, 2.863, 2.261], [3.676, 2.65, 5.582], [2.4, 2.345, 0.104], [6.755, 3.647, 1.286], [3.374, 10.34, 1.259], [7.842, 4.171, 4.252], [10.006, 5.073, 9.919], [9.215, 8.209, 9.293], [8.532, 3.64, 7.282], [4.386, 7.817, 4.788], [0.082, 5.482, 4.567], [4.711, 5.029, 3.608], [3.975, 2.682, 2.348], [7.489, 6.759, 4.932], [9.048, 0.121, 2.932]], "O": [[4.924, 1.375, 8.267], [6.754, 1.433, 4.772], [7.628, 7.704, 8.5], [1.888, 2.854, 8.98], [5.117, 6.86, 2.815], [1.604, 6.401, 0.91], [4.187, 0.923, 2.731], [2.146, 2.771, 6.434], [7.444, 10.126, 2.184], [6.853, 2.122, 0.375], [2.401, 3.356, 1.578], [0.641, 8.661, 5.006], [9.364, 1.22, 1.262], [1.81, 0.875, 0.919], [8.044, 3.643, 2.546], [7.669, 7.422, 3.302], [1.06, 5.536, 9.021], [6.354, 5.071, 4.553], [3.414, 5.003, 7.423], [5.513, 9.145, 4.001], [5.991, 7.232, 5.949], [6.254, 10.27, 10.189], [7.535, 2.214, 7.616], [2.94, 8.017, 3.669], [5.493, 6.002, 8.404], [6.797, 10.107, 6.853], [4.614, 9.017, 1.548], [7.274, 5.021, 7.154], [2.104, 8.972, 1.665], [3.808, 8.825, 6.105], [10.331, 3.276, 7.468], [6.491, 7.773, 0.542], [8.31, 7.91, 6.001], [4.098, 1.975, 0.472], [9.084, 6.567, 10.034], [8.653, 10.124, 4.615], [8.906, 9.614, 10.373], [2.167, 0.27, 7.401], [10.375, 4.101, 0.945], [0.732, 6.546, 3.301], [5.181, 8.623, 8.317], [4.41, 1.054, 5.553], [2.324, 7.807, 8.126], [8.813, 5.593, 4.706], [5.141, 3.391, 6.401], [6.766, 4.983, 0.201], [3.728, 3.405, 4.016], [9.888, 0.834, 6.442], [0.264, 0.747, 9.317], [0.622, 8.393, 10.044], [9.951, 8.85, 7.821], [5.316, 3.849, 2.246], [0.295, 4.06, 3.439], [3.199, 5.511, 2.603], [3.638, 9.902, 9.867], [3.663, 7.282, 10.367], [8.545, 3.191, 5.507], [4.112, 5.969, 5.123], [8.72, 4.397, 8.937], [9.588, 1.691, 3.606], [0.938, 5.417, 6.057], [10.309, 9.418, 2.426]], "Ta": [[1.407, 4.973, 2.126], [3.372, 9.253, 7.825], [6.476, 8.375, 2.319], [9.665, 9.212, 6.033], [0.362, 9.999, 0.551], [7.304, 5.828, 9.083], [6.093, 1.398, 6.798], [5.242, 5.312, 6.635], [0.814, 1.511, 7.736], [1.671, 4.438, 7.446], [3.442, 7.35, 1.836]]}}, "structure_relaxed_by_dft": {"cubic_cell_side_angstrom": 10.412, "positions_angstrom": {"Al": [[1.92, 7.096, 9.64], [5.413, 1.345, 9.895], [8.639, 1.45, 5.111], [5.27, 0.452, 4.107], [1.172, 8.354, 3.332], [6.636, 8.384, 7.188], [7.739, 0.468, 0.525], [5.16, 8.742, 10.082], [9.647, 2.848, 2.261], [3.661, 2.642, 5.576], [2.404, 2.346, 0.097], [6.751, 3.629, 1.288], [3.375, 10.308, 1.263], [7.827, 4.153, 4.246], [9.989, 5.066, 9.909], [9.207, 8.19, 9.292], [8.496, 3.639, 7.288], [4.381, 7.794, 4.778], [0.08, 5.492, 4.552], [4.71, 5.014, 3.598], [3.973, 2.673, 2.336], [7.468, 6.73, 4.929], [9.035, 0.122, 2.929]], "O": [[4.875, 1.309, 8.232], [6.727, 1.422, 4.753], [7.628, 7.696, 8.491], [1.867, 2.867, 8.965], [5.113, 6.833, 2.806], [1.62, 6.383, 0.899], [4.18, 0.909, 2.713], [2.13, 2.778, 6.422], [7.433, 10.11, 2.176], [6.848, 2.111, 0.368], [2.399, 3.338, 1.582], [0.639, 8.641, 4.997], [9.356, 1.21, 1.27], [1.825, 0.876, 0.92], [8.042, 3.632, 2.542], [7.664, 7.395, 3.299], [1.047, 5.547, 8.997], [6.344, 5.062, 4.547], [3.412, 5.0, 7.409], [5.505, 9.116, 3.985], [5.971, 7.218, 5.936], [6.24, 10.243, 10.171], [7.481, 2.229, 7.644], [2.939, 8.01, 3.652], [5.473, 6.016, 8.396], [6.83, 10.092, 6.836], [4.614, 8.981, 1.542], [7.257, 5.028, 7.151], [2.096, 8.956, 1.658], [3.806, 8.816, 6.078], [10.296, 3.298, 7.445], [6.482, 7.736, 0.52], [8.273, 7.897, 5.995], [4.107, 2.003, 0.454], [9.075, 6.558, 10.052], [8.627, 10.096, 4.601], [8.895, 9.593, 10.36], [2.154, 0.295, 7.369], [10.36, 4.077, 0.94], [0.724, 6.542, 3.274], [5.193, 8.624, 8.285], [4.386, 1.041, 5.537], [2.334, 7.828, 8.105], [8.795, 5.571, 4.711], [5.128, 3.374, 6.391], [6.742, 4.973, 0.223], [3.723, 3.387, 4.007], [9.841, 0.835, 6.442], [0.263, 0.748, 9.306], [0.622, 8.371, 10.022], [9.925, 8.828, 7.81], [5.315, 3.833, 2.248], [0.298, 4.057, 3.44], [3.195, 5.493, 2.607], [3.631, 9.887, 9.857], [3.669, 7.277, 10.333], [8.492, 3.172, 5.517], [4.1, 5.957, 5.106], [8.695, 4.392, 8.944], [9.579, 1.688, 3.614], [0.95, 5.44, 6.032], [10.293, 9.398, 2.431]], "Ta": [[1.406, 4.954, 2.116], [3.387, 9.276, 7.798], [6.481, 8.35, 2.303], [9.642, 9.198, 6.028], [0.376, 9.984, 0.557], [7.285, 5.831, 9.093], [6.075, 1.39, 6.78], [5.227, 5.307, 6.631], [0.798, 1.527, 7.722], [1.656, 4.448, 7.424], [3.434, 7.325, 1.83]]}}, "run_times": ["melt and quench on the learned potential PET-MAD-S 1.6 (with VASP's single points, to correct its pressure), 6 runs (96 to 102 atoms): 2,955 to 7,407 s each on 4 vCPUs (AMD EPYC, Intel Xeon).", "r²SCAN+rVV10 relaxation in VASP, 6 runs (96 to 102 atoms): 256 to 837 s each on 16 vCPUs (AMD EPYC, Intel Xeon).", "r²SCAN response to a field in VASP, 4 runs (102 atoms): 741 to 1,943 s each on 16 vCPUs (AMD EPYC, Intel Xeon).", "r²SCAN+rVV10 force constants in VASP, 4 runs (102 atoms): 464 to 2,838 s each on 16 vCPUs (AMD EPYC, Intel Xeon).", "r²SCAN+rVV10 elastic constants in VASP, 6 runs (96 to 102 atoms): 625 to 1,317 s each on 16 vCPUs (AMD EPYC, Intel Xeon).", "HSE06 levels in VASP, 4 runs (102 atoms): 121 to 168 s each on 16 vCPUs (AMD EPYC, Intel Xeon).", "r²SCAN optical spectrum in VASP, 4 runs (102 atoms): 426 to 639 s each on 16 vCPUs (AMD EPYC, Intel Xeon)."]}